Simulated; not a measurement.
{"formula": "Sr8N4F3", "space_group": "C2/m", "property": "orbital make-up of the electronic states", "method": {"name": "r²SCAN, with Löwdin's projections of the states", "program": "our DFT code", "known_error": "In our tests on 61 crystals, our DFT code and VASP agreed within 0.05 eV on a centre and 1 point on a share nine times in ten, but another choice of orbitals often changes a share by 10 to 60% of itself, and typically moves a centre by 0.1 eV, or by 0.3 for an early metal's d and 0.7 for a metal's p."}, "notes": ["Our DFT code projects the states on free atoms' orbitals, made orthogonal by Löwdin's method, and our own script averages over energy, so counts and shares are approximate.", "A shell's centre is the mean energy of the middle 80% of its filled states, over all its element's atoms, and its marks are the means around their 10% and 90% points. Its count includes its share of the bonds, so a formally empty shell has one too.", "What a shell has below the lowest energy that is counted, as in the 2s bands of N, O and F, is left out, so its count can be short.", "Energies are from the valence-band top, and states are counted down to −12 eV. A shell may have gaps between its marks, so its centre is a mean and needn't be a level. Weight in a distant band can pull a mark far out, and the centre too.", "The shares of the highest filled and the lowest empty state are means over any states that are degenerate with them. Those within 0.3 eV can differ, since a flatter band nearby can outweigh that state.", "The empty d shell of Sr is projected on for the shares, and not for the counts.", "The d shell of Sr is wide enough to take in part of the neighbours' states, so its weight in the filled states can be too high.", "The remaining notes are on the crystal's structure and ground state.", "r²SCAN can choose the wrong magnetic order, or give one to a crystal that really has none."], "caution": "Some of these results are doubtful; see the notes after them.", "values": {"filled_shells": {"N 2p": {"electrons_per_atom": 4.8, "centre_eV": -1.16, "lower_mark_eV": -1.9, "upper_mark_eV": -0.3}, "F 2p": {"electrons_per_atom": 5.8, "centre_eV": -7.37, "lower_mark_eV": -7.9, "upper_mark_eV": -6.7}}, "shares_within_0.3_eV_of_the_valence_band_top_percent": {"N 2p": 64, "Sr 4d": 25, "the rest": 11}, "shares_within_0.3_eV_of_the_conduction_band_bottom_percent": {"Sr 4d": 36, "N 2p": 14, "F 2p": 1, "the rest": 49}, "shares_of_the_highest_filled_state_percent": {"N 2p": 91, "Sr 4d": 2, "the rest": 6}, "shares_of_the_lowest_empty_state_percent": {"Sr 4d": 27, "N 2p": 15, "F 2p": 1, "the rest": 57}}, "structure": {"cell": {"a": 10.597, "b": 10.842, "c": 7.515, "beta": 134.79}, "sites": [["Sr", "4g", 0, 0.236, 0], ["Sr", "4h", 0, 0.2381, 0.5], ["Sr", "4i", 0.2221, 0, 0.4681], ["Sr", "4i", 0.2397, 0, 0.9905], ["N", "2a", 0, 0, 0], ["N", "2c", 0, 0, 0.5], ["N", "4e", 0.25, 0.25, 0], ["F", "2d", 0, 0.5, 0.5], ["F", "4f", 0.25, 0.25, 0.5]], "relaxed_in": "r²SCAN", "starting_structure": "a calculated one from the Alexandria database"}, "ground_state": {"method": "r²SCAN", "program": "our DFT code", "energy_above_hull_meV_per_atom": 83, "magnetic_order": "antiferromagnetic"}, "notes_on_the_results": {"notes": ["The rest of the states lies in shells that aren't named, such as most elements' outer s, or in no orbital, as between the atoms. At the conduction-band bottom it is so large that the named shells are a poor description. Most metals' empty p shells aren't projected on, so their neighbours' counts and shares take in part of that weight.", "The remaining notes are on the crystal's structure and ground state.", "Each spin is spread over several atoms or lies between them. The spin density's absolute value adds up to 0.93 μB per formula unit, and the moments within atomic spheres, without their signs, to 0.13. The state that counts as parallel spins has a net moment of 1.00 μB per formula unit."]}, "run_times": {"this_property": ["Our DFT code, r²SCAN single point with density of states, 2 runs (30 atoms, 75 k-points, 405-point k-mesh for the density of states, spin-polarised): 4.1 to 4.5 min each on 16 vCPUs (Intel Xeon).", "Of these, the runs added for the analysis of the shells (methods run: r²SCAN) used 65 vCPU-minutes.", "Of these, the runs added for the analysis of the band edges (methods run: r²SCAN) used 72 vCPU-minutes.", "A calculation may also rest on runs that weren't added for it."]}}